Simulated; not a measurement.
{"formula": "SrCrCoP2", "space_group": "I-4m2", "property": "magnetic ground state among collinear orders", "method": {"name": "r²SCAN", "program": "dft", "known_error": "On metals of V to Ni other than oxides and halides in our tests, it told rightly whether a magnet has a net moment or is an antiferromagnet in 82 of 96, made strong magnets' net moments 14% too large on average, and gave moments to 13 of 22 that have no magnetic order. Its competing phases and elements may have used one too. Put on one zero, their energies agreed within 0.13 meV per atom in nine of ten, but about one magnetic run in fifty ended in another state."}, "notes": ["The moments are spins alone, and a site's is that within a sphere whose radius is about 0.4 of its atom's shortest bond.", "r²SCAN can give a metal moments that are too large, or that the real one lacks, and can choose the wrong order."], "caution": "Some of these results are doubtful; see the notes after them.", "structure": {"cell": {"a": 3.877, "c": 11.736}, "sites": [["Sr", "2a", 0, 0, 0], ["Cr", "2c", 0, 0.5, 0.25], ["Co", "2d", 0, 0.5, 0.75], ["P", "4e", 0, 0, 0.352]], "relaxed_in": "r²SCAN", "starting_structure": "a calculated one from the Alexandria database"}, "values": {"magnetic_order": "antiferromagnetic", "kind_of_order_is_decided_in_this_method": false, "net_moment_μB_per_formula_unit": 0.0, "site_moments_μB": {"Cr": [2.34, -2.34], "Co": [0.9, -0.9], "P": [0.09, -0.09]}, "list_of_orders": [{"order": "the ground state's order (spins opposed in all of the Co–Cr pairs at 2.74 Å, none of the Cr–Cr pairs at 3.87 Å and none of the Co–Cr pairs at 5.91 Å)", "energy_meV_per_magnetic_atom": -1.5}, {"order": "spins opposed in all of the Co–Cr pairs at 2.74 Å, none of the Cr–Cr pairs at 3.87 Å and half of the Co–Cr pairs at 5.91 Å", "energy_meV_per_magnetic_atom": -1.3}, {"order": "Co opposed to Cr (spins opposed in all of the Co–Cr pairs at 2.74 Å, none of the Cr–Cr pairs at 3.87 Å and all of the Co–Cr pairs at 5.91 Å) (1.1 μB on Co)", "energy_meV_per_magnetic_atom": 0}]}, "ground_state": {"method": "r²SCAN", "program": "dft", "energy_above_hull_meV_per_atom": 0}, "notes_on_the_results": {"notes": ["By their coarse meshes of k-points, the list's energies can be several meV off.", "The magnetic order is undecided, since the lowest states are too close to rank with confidence. One of them has a net moment of 1.3 μB per formula unit, and the values are for another. Spins are opposed in all of the Co–Cr pairs at 2.74 Å and in none of the Co–Co pairs at 3.88 Å. The spins form alternating (100) layers, 1.9 Å apart.", "This is the lowest state found from 11 collinear starts. The list's distances and energies, per Cr or Co atom, are from rougher runs with fewer k-points, on the structure relaxed from parallel spins. With the two compared states relaxed and with the full k-points, this state lies 2.4 meV per Cr or Co atom below the state that parallel spins led to. Some spins of a parallel start turned over by themselves, so there is no relaxed parallel state to compare with. The list leaves out further states, from +118 up."]}}